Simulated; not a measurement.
{"formula": "CaLaCu4", "space_group": "Immm", "property": "plasma frequency and Fermi velocity", "method": {"name": "r²SCAN", "program": "The DFT code and BoltzTraP2 26.3.1", "known_error": "In our tests on 28 metals, its plasma frequencies missed the measured ones by 13% in the median and were mostly too high, most of all in the magnets Fe and FeSn, at 1.7 and 2.6 times the measured."}, "notes": ["BoltzTraP2 interpolated the bands from 2178 irreducible k-points. The sums over the Fermi surface are at 300 K, without spin–orbit coupling. The plasma frequency is Drude's, unscreened. All electrons are taken to have one mean free path λ, which isn't calculated. Correlations that make electrons heavier are left out."], "values": {"plasma_frequency_eV": 4.41, "rms_fermi_velocity_1e5_m_per_s": 4.93, "resistivity_times_mean_free_path_1e-16_ohm_m2": 13.7, "lowest_plasma_frequency_eV": 3.57, "highest_plasma_frequency_eV": 4.95, "resistivity_times_mean_free_path_along_best_axis_1e-16_ohm_m2": 12.0, "resistivity_times_mean_free_path_along_worst_axis_1e-16_ohm_m2": 17.4}, "structure": {"cell": {"a": 4.227, "b": 7.296, "c": 7.801}, "sites": [["Ca", "2a", 0, 0, 0], ["La", "2c", 0.5, 0.5, 0], ["Cu", "8l", 0, 0.3332, 0.249]], "relaxed_in": "r²SCAN", "starting_structure": "a calculated one from the Alexandria database"}, "ground_state": {"method": "r²SCAN", "program": "dft", "energy_above_hull_meV_per_atom": 16, "magnetic_order": "none"}, "notes_on_the_results": {"notes": ["The plasma frequency is 4.95 eV along a, 4.59 along b and 3.57 along c, with a root mean square of 4.41. On their own k-mesh, these sums have 0.61 states per eV and atom at the Fermi level.", "The resistivity times λ is 12.0 × 10⁻¹⁶ Ω m² along a, 12.8 along b and 17.4 along c, with a harmonic mean of 13.7."]}, "run_times": {"this_property": ["r²SCAN single point with band energies (6 atoms, 360 k-points, bands at 106 k-points): 18 s on 4 vCPUs (AMD EPYC).", "r²SCAN single point with band energies, 7 runs (6 atoms, 360 k-points): from 9 s (bands at 320 k-points) to 16 s (bands at 1,089 k-points) on 16 vCPUs (AMD EPYC), summing to 83 s.", "BoltzTraP2, band interpolation and Boltzmann transport, 4 runs (6 atoms, 4 bands): from 4 s (317 irreducible k-points) to 26 s (2,178 irreducible k-points) on 4 vCPUs (AMD EPYC), summing to 40 s.", "Together these used 26 vCPU-minutes."]}}